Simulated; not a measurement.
{"series": "exchange with a surface group, as the face changes (reaction: Mg(C₅H₅)₂(g) + H* → MgC₅H₅* + C₅H₆(g); crystal: GaN; cover of the other sites: H)", "what_changes": "the face", "about": "These values are gathered from the members' own records, and the series may have further members that aren't given here. A pair of members is compared in the methods that have both. The methods disagree on it if two put it in opposite orders, each by more than any stated margin, and it's otherwise too close to tell if one is within that margin. Signs are counted likewise. A percentage is null where the mean size is within the margin. Agreement between methods doesn't show that they're right.", "quantities": [{"quantity": "the barrier from the lowest earlier minimum on the surface to the saddle, in eV", "methods_and_checks": ["Plane-wave PAW DFT on slabs in the DFT code, with no zero-point terms. A learned potential proposed the structures, r²SCAN+rVV10 converged them, and any other method is a single point on those. This sort of step hasn't been checked against measurements. Where 17 of our saddles' energies from the gas were set against experiments, mostly for small molecules on silicon and metals, r²SCAN+rVV10 was off by 0.38 eV on average (70% of their mean size), and too low in 16. On the same structures the error was 0.30 eV (55%) in rev-vdW-DF2, 0.28 eV (51%) in RPBE. RPBE has no dispersion term, so can put a state that dispersion binds, as it does a large adsorbed molecule, far too high. The methods' agreement is therefore also counted without it."], "members": [{"member": "(000-1), at a surface N atom, with one top atom in four uncovered", "note": "Its own record lists a doubt. Its barrier is out of a deeper well, in which a bond has already changed.", "r²SCAN+rVV10": 1.46, "HSE06-D3(BJ)": 1.58, "rev-vdW-DF2": 1.32, "RPBE": 1.42, "ωB97M-V": 1.64}, {"member": "(0001), at a surface Ga atom, with one top atom in four uncovered", "note": "Its own record lists a doubt.", "r²SCAN+rVV10": 1.4, "HSE06-D3(BJ)": 1.29, "rev-vdW-DF2": 1.21, "RPBE": 1.46, "ωB97M-V": 1.64}, {"member": "(0001)-2×2 with N adatoms, at a surface N adatom", "note": "Only a part of the step has a saddle."}], "agreement": {"margin": 0.03, "all methods but RPBE": {"on_each_member's_sign": {"agree": 2, "disagree": 0}, "on_each_pair's_order": {"agree": 0, "disagree": 0, "too_close_to_tell": 1}}, "all methods": {"on_each_member's_sign": {"agree": 2, "disagree": 0}, "on_each_pair's_order": {"agree": 0, "disagree": 1}}, "HSE06-D3(BJ) against r²SCAN+rVV10": {"on_each_member's_sign": {"agree": 2, "disagree": 0}, "on_each_pair's_order": {"agree": 1, "disagree": 0}, "mean_difference": 0.005, "mean_absolute_difference_as_percent_of_the_mean_size": 8.0, "mean_absolute_difference_in_changes_between_members_as_percent_of_their_mean_size": 383.3}, "rev-vdW-DF2 against r²SCAN+rVV10": {"on_each_member's_sign": {"agree": 2, "disagree": 0}, "on_each_pair's_order": {"agree": 1, "disagree": 0}, "mean_difference": -0.165, "mean_absolute_difference_as_percent_of_the_mean_size": 11.5, "mean_absolute_difference_in_changes_between_members_as_percent_of_their_mean_size": 83.3}, "ωB97M-V against r²SCAN+rVV10": {"on_each_member's_sign": {"agree": 2, "disagree": 0}, "on_each_pair's_order": {"agree": 0, "disagree": 0, "too_close_to_tell": 1}, "mean_difference": 0.21, "mean_absolute_difference_as_percent_of_the_mean_size": 14.7, "mean_absolute_difference_in_changes_between_members_as_percent_of_their_mean_size": 100.0}, "RPBE against r²SCAN+rVV10": {"on_each_member's_sign": {"agree": 2, "disagree": 0}, "on_each_pair's_order": {"agree": 0, "disagree": 1}, "mean_difference": 0.01, "mean_absolute_difference_as_percent_of_the_mean_size": 3.5, "mean_absolute_difference_in_changes_between_members_as_percent_of_their_mean_size": 166.7}}}, {"quantity": "the largest rise on the whole way from the reactants to the products, any desorption included, in eV", "methods_and_checks": ["Plane-wave PAW DFT on slabs in the DFT code, with no zero-point terms. A learned potential proposed the structures, r²SCAN+rVV10 converged them, and any other method is a single point on those. This sort of step hasn't been checked against measurements. Where 17 of our saddles' energies from the gas were set against experiments, mostly for small molecules on silicon and metals, r²SCAN+rVV10 was off by 0.38 eV on average (70% of their mean size), and too low in 16. On the same structures the error was 0.30 eV (55%) in rev-vdW-DF2, 0.28 eV (51%) in RPBE. RPBE has no dispersion term, so can put a state that dispersion binds, as it does a large adsorbed molecule, far too high. The methods' agreement is therefore also counted without it."], "members": [{"member": "(000-1), at a surface N atom, with one top atom in four uncovered", "note": "Its own record lists a doubt. Its barrier is out of a deeper well, in which a bond has already changed.", "r²SCAN+rVV10": 1.46, "HSE06-D3(BJ)": 1.58, "rev-vdW-DF2": 1.32, "RPBE": 1.8, "ωB97M-V": 1.64}, {"member": "(0001), at a surface Ga atom, with one top atom in four uncovered", "note": "Its own record lists a doubt.", "HSE06-D3(BJ)": 1.96, "rev-vdW-DF2": 1.74, "RPBE": 1.81, "ωB97M-V": 2.14}, {"member": "(0001)-2×2 with N adatoms, at a surface N adatom", "note": "Its own record lists a doubt.", "r²SCAN+rVV10": 1.74, "HSE06-D3(BJ)": 1.81, "rev-vdW-DF2": 1.44, "RPBE": 1.94, "ωB97M-V": 1.88}]}, {"quantity": "the saddle's energy from the gas, in eV", "methods_and_checks": ["Plane-wave PAW DFT on slabs in the DFT code, with no zero-point terms. A learned potential proposed the structures, r²SCAN+rVV10 converged them, and any other method is a single point on those. This sort of step hasn't been checked against measurements. Where 17 of our saddles' energies from the gas were set against experiments, mostly for small molecules on silicon and metals, r²SCAN+rVV10 was off by 0.38 eV on average (70% of their mean size), and too low in 16. On the same structures the error was 0.30 eV (55%) in rev-vdW-DF2, 0.28 eV (51%) in RPBE. RPBE has no dispersion term, so can put a state that dispersion binds, as it does a large adsorbed molecule, far too high. The methods' agreement is therefore also counted without it."], "members": [{"member": "(000-1), at a surface N atom, with one top atom in four uncovered", "note": "Its own record lists a doubt. Its barrier is out of a deeper well, in which a bond has already changed.", "r²SCAN+rVV10": 0.43, "HSE06-D3(BJ)": 0.23, "rev-vdW-DF2": 0.41, "RPBE": 1.8, "ωB97M-V": 0.49}, {"member": "(0001), at a surface Ga atom, with one top atom in four uncovered", "note": "Its own record lists a doubt.", "r²SCAN+rVV10": 0.34, "HSE06-D3(BJ)": -0.02, "rev-vdW-DF2": 0.3, "RPBE": 1.81, "ωB97M-V": 0.48}, {"member": "(0001)-2×2 with N adatoms, at a surface N adatom", "note": "Only a part of the step has a saddle."}], "agreement": {"margin": 0.03, "all methods but RPBE": {"on_each_member's_sign": {"agree": 1, "disagree": 0, "too_close_to_tell": 1}, "on_each_pair's_order": {"agree": 0, "disagree": 0, "too_close_to_tell": 1}}, "all methods": {"on_each_member's_sign": {"agree": 1, "disagree": 0, "too_close_to_tell": 1}, "on_each_pair's_order": {"agree": 0, "disagree": 0, "too_close_to_tell": 1}}, "HSE06-D3(BJ) against r²SCAN+rVV10": {"on_each_member's_sign": {"agree": 1, "disagree": 0, "too_close_to_tell": 1}, "on_each_pair's_order": {"agree": 1, "disagree": 0}, "mean_difference": -0.28, "mean_absolute_difference_as_percent_of_the_mean_size": 72.7, "mean_absolute_difference_in_changes_between_members_as_percent_of_their_mean_size": 177.8}, "rev-vdW-DF2 against r²SCAN+rVV10": {"on_each_member's_sign": {"agree": 2, "disagree": 0}, "on_each_pair's_order": {"agree": 1, "disagree": 0}, "mean_difference": -0.03, "mean_absolute_difference_as_percent_of_the_mean_size": 7.8, "mean_absolute_difference_in_changes_between_members_as_percent_of_their_mean_size": 22.2}, "ωB97M-V against r²SCAN+rVV10": {"on_each_member's_sign": {"agree": 2, "disagree": 0}, "on_each_pair's_order": {"agree": 0, "disagree": 0, "too_close_to_tell": 1}, "mean_difference": 0.1, "mean_absolute_difference_as_percent_of_the_mean_size": 26.0, "mean_absolute_difference_in_changes_between_members_as_percent_of_their_mean_size": 88.9}, "RPBE against r²SCAN+rVV10": {"on_each_member's_sign": {"agree": 2, "disagree": 0}, "on_each_pair's_order": {"agree": 0, "disagree": 0, "too_close_to_tell": 1}, "mean_difference": 1.42, "mean_absolute_difference_as_percent_of_the_mean_size": 368.8, "mean_absolute_difference_in_changes_between_members_as_percent_of_their_mean_size": 111.1}}}, {"quantity": "the adsorption energy, in eV", "methods_and_checks": ["Plane-wave PAW DFT on slabs in the DFT code, with no zero-point terms. A learned potential proposed the structures, r²SCAN+rVV10 converged them, and any other method is a single point on those. This sort of step hasn't been checked against measurements. Where 17 of our saddles' energies from the gas were set against experiments, mostly for small molecules on silicon and metals, r²SCAN+rVV10 was off by 0.38 eV on average (70% of their mean size), and too low in 16. On the same structures the error was 0.30 eV (55%) in rev-vdW-DF2, 0.28 eV (51%) in RPBE. RPBE has no dispersion term, so can put a state that dispersion binds, as it does a large adsorbed molecule, far too high. The methods' agreement is therefore also counted without it."], "members": [{"member": "(000-1), at a surface N atom, with one top atom in four uncovered", "note": "Its own record lists a doubt. Its barrier is out of a deeper well, in which a bond has already changed.", "r²SCAN+rVV10": -0.86, "HSE06-D3(BJ)": -1.14, "rev-vdW-DF2": -0.76, "RPBE": 0.51, "ωB97M-V": -0.97}, {"member": "(0001), at a surface Ga atom, with one top atom in four uncovered", "note": "Its own record lists a doubt.", "r²SCAN+rVV10": -1.06, "HSE06-D3(BJ)": -1.31, "rev-vdW-DF2": -0.91, "RPBE": 0.44, "ωB97M-V": -1.16}, {"member": "(0001)-2×2 with N adatoms, at a surface N adatom", "note": "Its own record lists a doubt. In its adsorbed state a bond of the surface's own has already changed.", "r²SCAN+rVV10": -1.02, "HSE06-D3(BJ)": -1.26, "rev-vdW-DF2": -0.81, "RPBE": 0.65, "ωB97M-V": -1.2}], "agreement": {"margin": 0.03, "all methods but RPBE": {"on_each_member's_sign": {"agree": 3, "disagree": 0}, "on_each_pair's_order": {"agree": 2, "disagree": 1}}, "all methods": {"on_each_member's_sign": {"agree": 0, "disagree": 3}, "on_each_pair's_order": {"agree": 1, "disagree": 2}}, "HSE06-D3(BJ) against r²SCAN+rVV10": {"on_each_member's_sign": {"agree": 3, "disagree": 0}, "on_each_pair's_order": {"agree": 3, "disagree": 0}, "mean_difference": -0.257, "mean_absolute_difference_as_percent_of_the_mean_size": 26.2, "mean_absolute_difference_in_changes_between_members_as_percent_of_their_mean_size": 20.0}, "rev-vdW-DF2 against r²SCAN+rVV10": {"on_each_member's_sign": {"agree": 3, "disagree": 0}, "on_each_pair's_order": {"agree": 3, "disagree": 0}, "mean_difference": 0.153, "mean_absolute_difference_as_percent_of_the_mean_size": 15.6, "mean_absolute_difference_in_changes_between_members_as_percent_of_their_mean_size": 55.0}, "ωB97M-V against r²SCAN+rVV10": {"on_each_member's_sign": {"agree": 3, "disagree": 0}, "on_each_pair's_order": {"agree": 2, "disagree": 1}, "mean_difference": -0.13, "mean_absolute_difference_as_percent_of_the_mean_size": 13.3, "mean_absolute_difference_in_changes_between_members_as_percent_of_their_mean_size": 40.0}, "RPBE against r²SCAN+rVV10": {"on_each_member's_sign": {"agree": 0, "disagree": 3}, "on_each_pair's_order": {"agree": 2, "disagree": 1}, "mean_difference": 1.51, "mean_absolute_difference_as_percent_of_the_mean_size": 154.4, "mean_absolute_difference_in_changes_between_members_as_percent_of_their_mean_size": 150.0}}}, {"quantity": "the reaction energy, in eV", "methods_and_checks": ["Plane-wave PAW DFT on slabs in the DFT code, with no zero-point terms. A learned potential proposed the structures, r²SCAN+rVV10 converged them, and any other method is a single point on those. This sort of step hasn't been checked against measurements. Where 17 of our saddles' energies from the gas were set against experiments, mostly for small molecules on silicon and metals, r²SCAN+rVV10 was off by 0.38 eV on average (70% of their mean size), and too low in 16. On the same structures the error was 0.30 eV (55%) in rev-vdW-DF2, 0.28 eV (51%) in RPBE. RPBE has no dispersion term, so can put a state that dispersion binds, as it does a large adsorbed molecule, far too high. The methods' agreement is therefore also counted without it."], "members": [{"member": "(000-1), at a surface N atom, with one top atom in four uncovered", "note": "Its own record lists a doubt. Its barrier is out of a deeper well, in which a bond has already changed.", "r²SCAN+rVV10": 0.07, "HSE06-D3(BJ)": -0.17, "rev-vdW-DF2": -0.02, "RPBE": 0.32, "ωB97M-V": -0.03}, {"member": "(0001), at a surface Ga atom, with one top atom in four uncovered", "note": "Its own record says why its value may be off, so it's left out here."}, {"member": "(0001)-2×2 with N adatoms, at a surface N adatom", "note": "Its own record lists a doubt.", "r²SCAN+rVV10": 0.72, "HSE06-D3(BJ)": 0.56, "rev-vdW-DF2": 0.59, "RPBE": 0.81, "ωB97M-V": 0.62}], "agreement": {"margin": 0.03, "all methods but RPBE": {"on_each_member's_sign": {"agree": 1, "disagree": 1}, "on_each_pair's_order": {"agree": 1, "disagree": 0}}, "all methods": {"on_each_member's_sign": {"agree": 1, "disagree": 1}, "on_each_pair's_order": {"agree": 1, "disagree": 0}}, "HSE06-D3(BJ) against r²SCAN+rVV10": {"on_each_member's_sign": {"agree": 1, "disagree": 1}, "on_each_pair's_order": {"agree": 1, "disagree": 0}, "mean_difference": -0.2, "mean_absolute_difference_as_percent_of_the_mean_size": 50.6, "mean_absolute_difference_in_changes_between_members_as_percent_of_their_mean_size": 12.3}, "rev-vdW-DF2 against r²SCAN+rVV10": {"on_each_member's_sign": {"agree": 1, "disagree": 0, "too_close_to_tell": 1}, "on_each_pair's_order": {"agree": 1, "disagree": 0}, "mean_difference": -0.11, "mean_absolute_difference_as_percent_of_the_mean_size": 27.8, "mean_absolute_difference_in_changes_between_members_as_percent_of_their_mean_size": 6.2}, "ωB97M-V against r²SCAN+rVV10": {"on_each_member's_sign": {"agree": 1, "disagree": 0, "too_close_to_tell": 1}, "on_each_pair's_order": {"agree": 1, "disagree": 0}, "mean_difference": -0.1, "mean_absolute_difference_as_percent_of_the_mean_size": 25.3, "mean_absolute_difference_in_changes_between_members_as_percent_of_their_mean_size": 0.0}, "RPBE against r²SCAN+rVV10": {"on_each_member's_sign": {"agree": 2, "disagree": 0}, "on_each_pair's_order": {"agree": 1, "disagree": 0}, "mean_difference": 0.17, "mean_absolute_difference_as_percent_of_the_mean_size": 43.0, "mean_absolute_difference_in_changes_between_members_as_percent_of_their_mean_size": 24.6}}}]}